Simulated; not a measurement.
{"formula": "Sr6Sn2O", "space_group": "P2_1/c", "property": "Bader charges", "method": {"name": "r²SCAN, with Bader's analysis of the density", "program": "our DFT code", "known_error": "In our tests on over 100 crystals, our DFT code's and VASP's mean charges of an element differed by 0.01 e in the median, and by about 0.3 e at most, in perchlorates, where our DFT code's match a calculation with all the electrons."}, "notes": ["A Bader charge is not an oxidation state: in a salt it's usually smaller, and in an alloy it also counts how the atoms share the space.", "Our own script averages the atoms' charges, and gives any maximum of the density on a bond between two like atoms of a non-metal or metalloid to those atoms.", "The values leave out spin–orbit coupling."], "caution": "The crystal's structure or ground state is in some doubt; see the notes after the results.", "values": {"mean_charges_e": {"Sr": 1.25, "Sn": -2.52, "O": -1.56}, "mean_basin_volumes_Å3": {"Sr": 23.1, "Sn": 63.2, "O": 17.5}, "electrons_outside_the_atoms_per_formula_unit": 0.91}, "structure": {"cell": {"a": 7.499, "b": 7.459, "c": 12.954, "beta": 125.36}, "sites": [["Sr", "4e", 0.1986, 0.2381, 0.4749], ["Sr", "4e", 0.2357, 0.7244, 0.4743], ["Sr", "4e", 0.2921, 0.0028, 0.2428], ["Sn", "4e", 0.2473, 0.0127, 0.7498], ["O", "2a", 0, 0, 0]], "relaxed_in": "r²SCAN", "starting_structure": "a calculated one from the Alexandria database"}, "ground_state": {"method": "r²SCAN", "program": "our DFT code", "energy_above_hull_meV_per_atom": 69, "magnetic_order": "none"}, "notes_on_the_results": {"notes": ["The density has maxima away from the nuclei, whose 0.91 electrons per formula unit belong to no atom.", "The basins leave out 4% of the cell, where the density is under 0.001 electrons per bohr³ or belongs to no atom.", "The remaining notes are on the crystal's structure and ground state.", "In r²SCAN, a gap as narrow as this crystal's is often half the real one, or less."]}, "run_times": {"this_property": ["Our DFT code, r²SCAN single point with Bader charges (18 atoms, 72 k-points): 15 s on 16 vCPUs (AMD EPYC)."]}}